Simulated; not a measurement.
{"formula": "KPb", "space_group": "I4_1/acd", "property": "large polarons", "method": {"name": "r²SCAN, by Fröhlich's model and Feynman's solution of it, from the band masses, the Born charges and the vibrations at Γ", "program": "dft", "known_error": "In our tests on six simple semiconductors and halides, the electrons' coupling lay within 20% of the value that follows from measurements in five (listed by Devreese, arXiv:cond-mat/0004497) and was half of it in CuCl (whose measured phonon we took from memory), and holes, edges of d or f bands and compounds of Pb, Bi or Po weren't tested."}, "notes": ["Spin–orbit coupling is left out. Where an edge is made of the levels of Pb, other than s levels, it can change that carrier's mass severalfold, and the other values change with the mass.", "Masses are in electron masses, at the polar phonons' energy from each band edge, and α is the Fröhlich coupling. The model leaves out short-range forces, which can trap a carrier whatever its α.", "Here k is in the reciprocal vectors of the cell that is given."], "caution": "Some of these results are doubtful; see the notes after them.", "structure": {"origin_choice": 2, "cell": {"a": 11.614, "c": 19.024}, "sites": [["K", "16e", 0.1315, 0, 0.25], ["K", "16f", 0.1234, 0.3734, 0.125], ["Pb", "32g", 0.063, 0.1317, 0.4332]], "relaxed_in": "r²SCAN", "starting_structure": "a measured one from the Crystallography Open Database"}, "values": {"electron_frohlich_coupling": null, "electron_polaron_binding_meV": null, "electron_polaron_mass_m_e": null, "hole_frohlich_coupling": null, "hole_polaron_binding_meV": null, "hole_polaron_mass_m_e": null, "mean_longitudinal_polar_phonon_meV": null}, "ground_state": {"method": "r²SCAN", "program": "dft", "energy_above_hull_meV_per_atom": 0, "magnetic_order": "none"}, "notes_on_the_results": {"notes": ["A polar vibration is so soft that the coupling depends on small errors in the forces. The lowest polar one lies at 24 cm⁻¹, and its kinetic energy is 93% Pb. Adding (2.5 meV)² to the square of each vibration's energy changes the coupling by more than our limit of 8%.", "ε∞ is 11.58 and ε₀ is 16.7, and 1/ε∞ − 1/ε₀, as a mean over directions, is 0.0266. The longitudinal polar modes that screen most lie between 9 and 14 meV. Of all this, only ε∞ counts as a value.", "Electrons, at a point near k = (0.47, 0.47, 0): the conductivity mass is 0.26, and α uses ⟨√m⟩² = 0.27, over 2 bands. Summed over the polar modes, α is 0.49, and with a mean phonon of 11 meV the length √(ħ/2mω) is 36.5 Å. The polaron is bound by 5.4 meV, and its mass is 0.28. None of these numbers for the electrons counts as a value, since they rest on that soft vibration, and since in r²SCAN another valley at the zone-boundary point k = (0, 0, 1), or a flat stretch of the band, lies within 0.05 eV of their edge, and the model leaves that out.", "Holes, at Γ: the conductivity mass is 0.31, and α uses ⟨√m⟩² = 0.31. Summed over the polar modes, α is 0.53, and with a mean phonon of 11 meV the length √(ħ/2mω) is 34.0 Å. The polaron is bound by 5.8 meV, and its mass is 0.33. None of these numbers for the holes counts as a value, since they rest on that soft vibration.", "With so narrow a calculated gap, ε∞ and a light band's mass can be far off, and the polarons' values with them.", "The remaining notes are on the crystal's structure and ground state.", "Spin–orbit coupling narrows the gap in r²SCAN little, if at all. In our tests on such compounds of Pb, Bi or Po, that gap was typically 20 to 30% narrower than HSE06's, which may itself be too wide."]}, "run_times": {"this_property": ["r²SCAN DFPT Γ-point phonons, permittivity and Born charges with their ground state (32 atoms, 16 k-points, further k-points of its own for the field's response): 6.3 min on 16 vCPUs (Intel Xeon).", "r²SCAN single point with band energies, 7 runs (32 atoms, 16 k-points): from 10 s (bands at 9 k-points) to 2.5 min (bands at 91 k-points) on 16 vCPUs, summing to 6.1 min.", "r²SCAN single point with band energies (32 atoms, 16 k-points, bands at 1 k-point): 52 s on 4 vCPUs (Intel Xeon).", "Together these used 3.4 vCPU-hours."]}}